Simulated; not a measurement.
{"formula": "Ca4Ni2RuC5", "space_group": "C2/m", "property": "Mössbauer parameters", "of": {"nucleus": "99Ru"}, "method": {"name": "r²SCAN", "program": "dft", "known_error": "In our tests its isomer shifts missed 11 measured ones by 0.06 mm/s on average, of a range of 1.9."}, "notes": ["The parameters are for atoms at rest. Velocities are for the γ ray of 89.4 keV. The coupling is eQVzz, for the excited level's tabulated quadrupole moment Q of +231 mb (Stone, IAEA, INDC(NDS)-0833, 2021).", "The hyperfine field rests on the calculated magnetic order, leaves out its orbital and dipolar parts, which can be as large, and isn't given as a value. In our tests on two oxides, with parallel spins, it was 0.9 and 2.9 times the measured one.", "The isomer shift is against Ru metal, from the density at the nucleus by a straight line that is fitted to the measured shifts of 11 sites. Four of those are complex ions, which we calculated in salts of our own choice. We haven't compared this nucleus's calculated couplings with measured ones.", "The gradients are those of the magnetic state, whose order, uneven filling of the orbitals or slight distortion can give a site a gradient or an asymmetry that the structure's symmetry forbids.", "Where the asymmetry is near 1, the signs and Vzz's axis say little."], "caution": "The crystal's structure or ground state is in some doubt; see the notes after the results.", "structure": {"cell": {"a": 11.036, "b": 3.902, "c": 9.69, "beta": 112.6}, "sites": [["Ca", "4i", 0.1, 0, 0.3946], ["Ca", "4i", 0.253, 0, 0.8374], ["Ni", "4i", 0.4593, 0, 0.166], ["Ru", "2a", 0, 0, 0], ["C", "2b", 0, 0.5, 0], ["C", "4i", 0.3276, 0, 0.3919], ["C", "4i", 0.3978, 0, 0.312]], "relaxed_in": "r²SCAN", "starting_structure": "a calculated one, made by putting other elements into a structure from the Materials Project or the Crystallography Open Database and relaxing it with the learned potential PET-OMat"}, "values": {"sites": {"Ru": {"isomer_shift_mm_per_s": -0.11, "quadrupole_coupling_mm_per_s": -1.53, "Vzz_1e21_V_per_m2": -19.8, "asymmetry": 0.92, "Vzz_axis": "along b (towards a neighbouring C)", "contact_hyperfine_field_T": null}}}, "ground_state": {"method": "r²SCAN", "program": "dft", "energy_above_hull_meV_per_atom": 40, "magnetic_order": "ferromagnetic", "kind_of_order_is_decided_in_this_method": false}, "notes_on_the_results": {"notes": ["At Ru the calculation gives a contact hyperfine field of +1.1 T, counted as positive along the crystal's net spin moment.", "By Löwdin's projections, Ru's d orbitals hold 7.36 electrons, and dxy + dx²−y² − (dxz + dyz)/2 − dz² is +0.57, with z along the axis of Vzz. These counts move charge from anions to cations, so they compare only between sites with like neighbours, and to about 0.03 electron. A positive imbalance makes Vzz more positive, but uneven p orbitals, which aren't counted, often outweigh it.", "The remaining notes are on the crystal's structure and ground state.", "The magnetic order is undecided, since the lowest states are too close to rank with confidence. DFT often gives a metal weak moments that the real one lacks, so this one's may not be real."]}, "run_times": {"this_property": ["r²SCAN single point with electric field gradients, 2 runs (12 atoms, spin-polarised): 34 s (540 k-points) and 64 s (1,024 k-points) on 16 vCPUs (AMD EPYC).", "r²SCAN single point (12 atoms, 648 k-points, spin-polarised): 73 s on 16 vCPUs (AMD EPYC).", "Together these used 46 vCPU-minutes."]}}